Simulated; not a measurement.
{"formula": "ErH3", "space_group": "P-3c1", "property": "lattice thermal conductivity", "of": {"temperature_K": 300}, "method": {"name": "harmonic phonons by finite displacements in r²SCAN", "program": "Our DFT code for the forces and phonopy 4.13 for the interpolation, with our own scripts for the force constants and sums", "known_error": "In our tests of r²SCAN, 11 of 136 crystals with a measured structure had an imaginary mode, and in 7 crystals whose lowest mode was at 20i to 73i cm⁻¹, VASP's lay within 9 cm⁻¹ of it."}, "notes": ["The electrons are smeared by 0.15 eV, which weakens any anomaly that comes from the Fermi surface.", "In a metal an imaginary mode can depend on the functional: in our test on a compound without moments, one of about 70i cm⁻¹ in r²SCAN was a real 75 in PBEsol.", "The k-points can move a metal's low modes far: in our tests a denser mesh raised one by half in one metal, and made a large imaginary one real in another.", "Our tests of these vibrations against measurement had no crystal with a partly filled 4f shell in the core.", "The remaining notes are on the crystal's structure and ground state.", "Er is calculated as trivalent, with its 4f electrons held in the core, so their moment and levels are left out. Its PAW file is pslibrary's, regenerated with an added f projector that was set by agreement with VASP."], "caution": "Some of these results are doubtful; see the notes after them.", "structure": {"cell": {"a": 6.219, "c": 6.497}, "sites": [["Er", "6f", 0.3375, 0, 0.25], ["H", "2a", 0, 0, 0.25], ["H", "4d", "1/3", "2/3", 0.1876], ["H", "12g", 0.0321, 0.3529, 0.9095]], "relaxed_in": "r²SCAN", "starting_structure": "a calculated one from the Materials Project"}, "values": {"conductivity_W_per_m_K": null}, "ground_state": {"method": "r²SCAN", "program": "our DFT code", "energy_above_hull_meV_per_atom": 0, "magnetic_order_without_4f_moments": "none"}, "notes_on_the_results": {"notes": ["No conductivity was calculated, since the Boltzmann equation needs every phonon to be real.", "There are imaginary modes at 2 of the 4 wavevectors that were calculated. The lowest calculated mode is 279i cm⁻¹ at Γ. It has 80% of its kinetic energy on H and 20% on Er, and moves the atoms mostly perpendicular to c. H moves furthest. So the crystal, as calculated, would distort at 0 K, unless zero-point motion prevents it. Heat can make such a structure stable, which harmonic phonons can't show.", "The remaining notes are on the crystal's structure and ground state.", "The ground state's bands, in r²SCAN, touch or overlap only slightly, and that functional can close a real gap."]}, "run_times": {"this_property": ["Our DFT code, r²SCAN single point (24 atoms, 6×6×6 k-mesh): 26 s on 4 vCPUs (AMD EPYC).", "Our DFT code, r²SCAN single point, 78 runs: from 13 s (24 atoms, 8×8×8 k-mesh) to 1.8 min (48 atoms, 256 k-points) on 16 vCPUs (AMD EPYC), summing to 54 min.", "phonopy, phonon spectrum and thermal properties from given force constants (24 atoms): 3 s on 4 vCPUs (Intel Xeon).", "phonopy, phonon density of states from given force constants (24 atoms): 2 s on 4 vCPUs (Intel Xeon).", "Together these used 15 vCPU-hours."]}}